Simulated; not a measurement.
{"formula": "MnIrZn2", "space_group": "I4/mmm", "property": "relaxed structure and formation energy", "method": {"name": "r²SCAN", "program": "dft", "known_error": "On magnetic metals in our tests, it missed measured formation enthalpies by 0.08 eV per atom and volumes by 2% on average. Its competing phases and elements may have used any of our builds. Put on one zero, their energies agreed within 0.13 meV per atom in nine of ten, but about one magnetic run in fifty ended in another state."}, "notes": ["A learned potential took the relaxation's first steps, and DFT finished it. No distortion of lower symmetry was looked for, except any that an order of spins or orbitals brings, so the crystal may be unstable against one.", "The values with spin–orbit coupling rest on a further run, with no atom moved and the spins started along c. All the others leave it out.", "The hull is built from a list of measured and predicted phases of these elements, in the same method. Most of those were relaxed by a learned potential and then loosely by DFT, which in a few left the potential's cell as it was.", "In our tests the cohesive energies of 22 transition metals missed by 0.4 eV per atom on average, and a compound carries its elements' errors in proportion.", "The states at the Fermi level are averaged over about 0.1 eV.", "The formation energy is relative to antiferromagnetic δ-Mn (lower in r²SCAN than its usual form), fcc Ir and hcp Zn.", "r²SCAN can give a metal moments that are too large, or that the real one lacks, and can choose the wrong order."], "values": {"formation_energy_eV_per_atom": -0.337, "energy_above_hull_meV_per_atom": 0, "cohesive_energy_eV_per_atom": 3.66, "band_gap_eV": 0.0, "states_at_fermi_level_per_eV_per_atom": 0.33, "unenhanced_sommerfeld_coefficient_mJ_per_K2_per_mol_of_atoms": 0.79, "density_g_per_cm3": 11.37, "volume_Å3_per_atom": 13.8, "magnetic_order": "ferromagnetic", "kind_of_order_is_decided_in_this_method": true, "net_moment_μB_per_formula_unit": 4.24, "formation_energy_with_spin_orbit_eV_per_atom": -0.328, "band_gap_with_spin_orbit_eV": 0.0, "states_at_fermi_level_with_spin_orbit_per_eV_per_atom": 0.35, "dimensions_of_bonding": 3, "is_polar": false, "nearest_neighbours_Å": {"Ir–Zn": 2.69, "Mn–Zn": 2.69}, "neighbours": {"Mn": "8 Zn at 2.69 Å and 4 Ir at 2.70 Å [cuboctahedron]", "Ir": "8 Zn at 2.69 Å and 4 Mn at 2.70 Å [cuboctahedron]", "Zn": "4 Mn at 2.69 Å, 4 Ir at 2.69 Å and 4 Zn at 2.70 Å [cuboctahedron]"}, "shortest_distances_of_other_pairs_Å": {"Mn–Mn": 3.82, "Ir–Ir": 3.82}, "lowest_mixture_of_other_formulas": [{"formula": "IrZn4", "space_group": "C2/c", "share_of_atoms": 0.625, "formation_energy_eV_per_atom": -0.25, "structure_is_by_analogy": true}, {"formula": "Mn2Ir", "space_group": "Cmcm", "share_of_atoms": 0.375, "formation_energy_eV_per_atom": -0.408, "structure_is_from": "Alexandria"}], "energy_above_that_mixture_meV_per_atom": -28}, "structure": {"cell": {"a": 3.819, "c": 7.567}, "sites": [["Mn", "2a", 0, 0, 0], ["Ir", "2b", 0, 0, 0.5], ["Zn", "4d", 0, 0.5, 0.25]], "relaxed_in": "r²SCAN", "before_relaxation": {"source": "a calculated one from the Alexandria database", "space_group": "I4/mmm", "cell": {"a": 3.857, "c": 7.561}, "sites": [["Mn", "2a", 0, 0, 0], ["Ir", "2b", 0, 0, 0.5], ["Zn", "4d", 0, 0.5, 0.25]]}}, "notes_on_the_results": {"notes": ["Another structure of this formula, one built by analogy in space group Fm-3m, lies 20 meV per atom above the crystal."]}, "run_times": {"relaxation_and_ground_state": ["The learned potential PET-OMat, first guess at the structure, which DFT may not use (4 atoms): 8 s on 4 vCPUs (AMD EPYC).", "r²SCAN single point, 8 runs (spin-polarised): from 6 s (4 atoms, 147 k-points) to 18 s (8 atoms, 432 k-points, light settings) on 4 vCPUs (AMD EPYC), summing to 84 s.", "r²SCAN single point, 5 runs (spin-polarised): from 11 s (8 atoms, 500 k-points, light settings) to 44 s (16 atoms, 432 k-points) on 16 vCPUs (AMD EPYC), summing to 1.8 min.", "r²SCAN relaxation (4 atoms, 800 k-points, spin-polarised, 4 steps): 16 s on 4 vCPUs (AMD EPYC).", "r²SCAN relaxation, 6 runs (spin-polarised): from 11 s (8 atoms, 384 k-points, 6 steps) to 66 s (16 atoms, 432 k-points, 5 steps) on 16 vCPUs (AMD EPYC), summing to 3.0 min.", "r²SCAN single point with band energies (4 atoms, 3,888 k-points, bands at 301 k-points, spin-polarised): 16 s on 16 vCPUs (Intel Xeon).", "r²SCAN single point with density of states (4 atoms, 15×15×15 k-mesh, spin-polarised): 11 s on 16 vCPUs (AMD EPYC).", "r²SCAN+SOC single point with density of states (4 atoms, 15×15×15 k-mesh): 22 s on 16 vCPUs (AMD EPYC).", "Together these used 97 vCPU-minutes."]}}